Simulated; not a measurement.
{"formula": "Ba2MgP2", "space_group": "Cmc2_1", "property": "vacancy", "of": {"defect": "Mg vacancy", "charge": 0}, "method": {"name": "r²SCAN+rVV10 supercell, relaxed in a fixed cell", "program": "dft", "known_error": "In 25 pure metals the vacancy's energy was 0.3 eV from the measured one on average and up to 1.1 eV off, and five vacancies other than O's in compounds with a gap were 0.2 to 1.1 eV too low; no alloy or metallic compound was checked, and of magnetic compounds only two oxides, whose O vacancies were 0.3 and 0.9 eV too high."}, "notes": ["It is in a supercell of 60 atoms that repeats every 13.4 Å.", "In the compound the chemical potential of Mg is at most its element's, and wherever it is lower, the vacancy costs less by as much.", "This functional tends to spread holes that may really be localised, with a distortion and a deep level, and no starting structure was made to localise a single one.", "Only the neutral defect was calculated, though in a crystal with a gap a charged one may cost less.", "The remaining notes are on the crystal's structure and ground state.", "The gap in r²SCAN+rVV10 is typically 20 to 30% too narrow, by our tests."], "values": {"formation_energy_with_its_atom_put_in_its_element_eV": 3.0, "the_same_with_no_atom_moved_eV": 4.02, "element_as": "hcp Mg (space group P6_3/mmc)", "change_of_net_moment_muB": null}, "structure": {"cell": {"a": 4.468, "b": 16.898, "c": 8.002}, "sites": [["Ba", "4a", 0, 0.0445, 0], ["Ba", "4a", 0, 0.2033, 0.3273], ["Mg", "4a", 0, 0.4074, 0.1397], ["P", "4a", 0, 0.1674, 0.7097], ["P", "4a", 0, 0.4458, 0.8061]], "relaxed_in": "r²SCAN+rVV10", "starting_structure": "a calculated one, made by putting other elements into a structure from the Materials Project or the Crystallography Open Database and relaxing it with the learned potential PET-OMat"}, "ground_state": {"method": "r²SCAN+rVV10", "program": "dft", "energy_above_hull_meV_per_atom": 0, "magnetic_order": "none"}, "notes_on_the_results": {"notes": ["Relaxing moves the nearest atoms: 4 P by 0.21 to 0.31 Å outwards.", "It has a moment of 1.20 μB. This cell's electrons don't divide between the spins in whole numbers, as a lone defect's would, so its moment is unsure. The crystal's gap in r²SCAN+rVV10 is 1.20 eV, and the vacancy leaves 2.0 holes in the valence band or near it. Electrons or holes crowd the band of so small a cell, and an estimate of that, 0.31 eV, has been taken off the energy. Even so, the vacancy's energy can lie 0.5 eV from a lone one's.", "A learned potential (PET-OMat) gave DFT its first guess, and found no other low minimum by pushing the atoms around this vacancy. From the undistorted crystal, DFT reached the same energy. Four further starting structures for DFT had a new bond between two of the vacancy's anions. Those gave no clearly lower form. Also relaxed: the same site from a starting structure with bonded anions, 0.90 eV higher (its largest move is P's 2.17 Å, its shortest new contact is P–P at 2.22 Å and its highest filled level lies about 0.4 eV above the valence band); the same site from a starting structure with bonded anions, 1.31 eV higher (its largest move is P's 2.36 Å, its shortest new contact is P–P at 2.26 Å and its highest filled level lies about 0.4 eV above the valence band); the same site from a starting structure with bonded anions, 1.95 eV higher (its largest move is P's 1.14 Å and its shortest new contact is P–P at 2.44 Å)."]}, "run_times": {"this_property": ["The learned potential PET-OMat, relaxations of a supercell with a vacancy (59 atoms, 1 defect position): 37 s on 16 vCPUs (AMD EPYC).", "r²SCAN+rVV10 relaxation in a fixed cell, 10 runs (4 k-points): from 14 s (59 atoms, 5 steps) to 98 s (59 atoms, 12 steps) on 16 vCPUs, summing to 7.8 min.", "r²SCAN+rVV10 single point, 14 runs (59 atoms, spin-polarised): from 28 s (4 k-points) to 57 s (2×2×2 k-mesh) on 16 vCPUs (Intel Xeon), summing to 10 min.", "r²SCAN+rVV10 single point (10 atoms, 48 k-points): 9 s on 4 vCPUs (Intel Xeon).", "r²SCAN+rVV10 single point (10 atoms, 24 k-points): 9 s on 4 vCPUs (Intel Xeon Platinum 8488C).", "Together these used 5.0 vCPU-hours.", "Its runs, timed or not, include those on the perfect crystal, but not any shared ones behind its element's energy."]}}